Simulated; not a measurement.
{"formula": "CoFeSe2", "space_group": "P-4m2", "property": "effective masses", "method": {"name": "r²SCAN+rVV10 without spin–orbit coupling or phonons, as the bare bands' conductivity masses, averaged over each edge's carriers at 300 K", "program": "The DFT code and BoltzTraP2 26.3.1", "known_error": "We have no test on magnets or on bands as narrow as its electrons', whose masses depend strongly on the functional, and whose real carriers often hop as small polarons."}, "notes": ["A carrier's mass is the harmonic mean over directions.", "The distance to the next band is the least at one k-point, among the states within 0.1 eV of the edge.", "The masses are averaged over magnetic domains.", "The moments are held in their order, which a real crystal may have lost at 300 K. Another order, even of nearly the same energy, can halve or double a heavy mass.", "The magnetic cell is 4 times as large as the crystal's primitive cell. That folds the bands, so the next band can be the same one, brought from another wavevector.", "The remaining notes are on the crystal's structure and ground state.", "r²SCAN's large moments can open a gap in a chalcogenide or pnictide of Fe, Co or Ni that is really a metal, as FeSe is, though a real gap may also be over twice as wide.", "r²SCAN+rVV10 can choose the wrong magnetic order, or give one to a crystal that really has none."], "caution": "Some of these results are doubtful; see the notes after them.", "structure": {"cell": {"a": 3.819, "c": 5.555}, "sites": [["Co", "1a", 0, 0, 0], ["Fe", "1b", 0.5, 0.5, 0], ["Se", "2g", 0, 0.5, 0.2643]], "relaxed_in": "r²SCAN+rVV10", "starting_structure": "a calculated one from the Alexandria database"}, "values": {"electron_mass_mₑ": 6.5, "electron_masses_by_direction_mₑ": {"in the ab plane": 5.3, "along c": 12}, "electron_density_of_states_mass_mₑ": 10, "effective_density_of_conduction_states_at_300_K_per_cm3": 8.1e+20, "distance_to_the_next_conduction_band_of_its_spin_eV": 0.0, "hole_mass_mₑ": 1.3, "hole_masses_by_direction_mₑ": {"in the ab plane": 1.2, "along c": 1.8}, "hole_density_of_states_mass_mₑ": 1.4, "effective_density_of_valence_states_at_300_K_per_cm3": 4.3e+19, "distance_to_the_next_valence_band_of_its_spin_eV": 0.2}, "ground_state": {"method": "r²SCAN+rVV10", "program": "dft", "energy_above_hull_meV_per_atom": 36, "magnetic_order": "antiferromagnetic"}, "notes_on_the_results": {"notes": ["The gap of these bands, 0.62 eV, is well under HSE06's, 1.60, but HSE06 can overstate the gaps of such compounds, so either may be the nearer.", "The remaining notes are on the crystal's structure and ground state.", "Learned potentials relaxed some other structures of this formula and put them higher, and DFT didn't calculate them, so one may still be lower.", "In its magnetic order, a distortion strains the crystal by up to 1.7% and shifts atoms by up to 0.10 Å, which is averaged out in the structure that is given."]}, "run_times": {"this_property": ["r²SCAN+rVV10 single point with band energies, 6 runs (16 atoms, 128 k-points, spin-polarised): from 22 s (bands at 1 k-point) to 2.8 min (bands at 320 k-points) on 16 vCPUs (AMD EPYC), summing to 9.8 min.", "BoltzTraP2, band interpolation and Boltzmann transport (16 atoms, 20 bands, 384 irreducible k-points): 7 s on 4 vCPUs (AMD EPYC).", "Together these used 2.6 vCPU-hours."]}}